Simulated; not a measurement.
{"formula": "Ti3VS8", "space_group": "R-3m", "property": "electric field gradients and quadrupole couplings", "method": {"name": "r²SCAN+rVV10", "program": "dft", "known_error": "In our tests on 74 crystals, none a known magnet or with a U, 83 quadrupole couplings lay typically 10% from the measured ones, but small ones can be far off, and in four salts with nearly degenerate d orbitals Fe's Mössbauer splittings were mostly 1.6 to 3 times too large."}, "notes": ["The gradients are those of the magnetic state, whose order, uneven filling of the orbitals or slight distortion can give a site a gradient or an asymmetry that the structure's symmetry forbids.", "The remaining notes are on the crystal's structure and ground state.", "Without a U, r²SCAN+rVV10 can turn an insulating sulfide or selenide with moments into a metal, as r²SCAN did GaV₄S₈ in our tests, though most such metals had no gap in HSE06 either.", "r²SCAN+rVV10 can give a metal moments that are too large, or that the real one lacks, and can choose the wrong order."], "caution": "Some of these results are doubtful; see the notes after them.", "values": {"sites": null}, "structure": {"cell": {"a": 6.733, "c": 17.822}, "sites": [["Ti", "9d", 0.5, 0, 0.5], ["V", "3b", 0, 0, 0.5], ["S", "6c", 0, 0, 0.2468], ["S", "18h", 0.1645, 0.8355, 0.5793]], "relaxed_in": "r²SCAN+rVV10", "starting_structure": "a calculated one from the Alexandria database"}, "ground_state": {"method": "r²SCAN+rVV10", "program": "dft", "energy_above_hull_meV_per_atom": 36, "magnetic_order": "antiferromagnetic", "kind_of_order_is_decided_in_this_method": false}, "notes_on_the_results": {"notes": ["The gradients are for atoms at rest. Vzz is the tensor's principal value of largest size, in 10²¹ V/m², and η its asymmetry. C_Q is the size of eQVzz/h, for ⁵¹V, which has spin 7/2 and Q = −52 mb (Stone, IAEA, INDC(NDS)-0833, 2021). A site's number counts its element's sites in the structure's order. None is given as a value, since a gradient at V didn't settle.", "The gradient at V didn't settle, since its Vzz of about −0.47 changes by 0.39 on a coarser mesh of k-points.", "Vzz at other sites: Ti −2.31, S1 −2.00, S2 −2.28 to −2.19.", "At another element's site that isn't called unsure, a coarser mesh of k-points may change the gradient by up to a quarter, or by 0.04 × 10²¹ V/m² where it is small.", "The remaining notes are on the crystal's structure and ground state.", "The crystal's relaxation began in space group C2/m with 12 atoms in the primitive cell, and ended within 0.03 Å of the higher symmetry of space group R-3m.", "The magnetic order is undecided, since the lowest states are too close to rank with confidence."]}, "run_times": {"this_property": ["r²SCAN+rVV10 single point with electric field gradients, 2 runs (24 atoms, spin-polarised): 71 s (192 k-points) and 2.4 min (500 k-points) on 16 vCPUs (AMD EPYC)."]}}